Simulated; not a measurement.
{"formula": "NbCo4Cu", "space_group": "F-43m", "property": "plasma frequency and Fermi velocity", "method": {"name": "r²SCAN", "program": "The DFT code and BoltzTraP2 26.3.1", "known_error": "In our tests on 28 metals, its plasma frequencies missed the measured ones by 13% in the median and were mostly too high, most of all in the magnets Fe and FeSn, at 1.7 and 2.6 times the measured."}, "notes": ["BoltzTraP2 interpolated the bands from 104 irreducible k-points. The sums over the Fermi surface are at 300 K, without spin–orbit coupling. The plasma frequency is Drude's, unscreened. All electrons are taken to have one mean free path λ, which isn't calculated. Correlations that make electrons heavier are left out.", "These are the figures of the magnetic order that is given, and can change much with that order.", "The remaining notes are on the crystal's structure and ground state.", "r²SCAN puts the magnetic metals Cr, Fe and Co too low in energy beside many of their compounds, so one that has been made can seem unstable, most of all where that element is among its competing phases.", "r²SCAN can give a metal moments that are too large, or that the real one lacks, and can choose the wrong order."], "structure": {"cell": {"a": 6.632}, "sites": [["Nb", "4a", 0, 0, 0], ["Co", "16e", 0.625, 0.625, 0.625], ["Cu", "4c", 0.25, 0.25, 0.25]], "relaxed_in": "r²SCAN", "starting_structure": "a calculated one from the Alexandria database"}, "values": {"plasma_frequency_eV": 3.75, "rms_fermi_velocity_1e5_m_per_s": 2.48, "resistivity_times_mean_free_path_1e-16_ohm_m2": 9.35, "spin_polarisation_of_current_percent": -4}, "ground_state": {"method": "r²SCAN", "program": "dft", "energy_above_hull_meV_per_atom": 62, "magnetic_order": "ferrimagnetic"}, "notes_on_the_results": {"notes": ["The mean plasma frequency is 2.60 eV for the majority spin and 2.71 eV for the minority spin, which add in squares. In these sums the two spins have 0.24 and 0.82 states per eV and atom, with root-mean-square velocities of 3.58 and 2.04 × 10⁵ m/s. With one relaxation time, the current's spin polarisation is 4%, in favour of the minority spin."]}, "run_times": {"this_property": ["r²SCAN single point with band energies, 2 runs (6 atoms, 12×12×12 k-mesh, spin-polarised): 22 s (bands at 45 k-points) and 33 s (bands at 104 k-points) on 4 vCPUs (Intel Xeon).", "r²SCAN single point with band energies (6 atoms, 12×12×12 k-mesh, bands at 320 k-points, spin-polarised): 21 s on 16 vCPUs (Intel Xeon).", "BoltzTraP2, band interpolation and Boltzmann transport, 2 runs (6 atoms, 11 bands): 7 s (45 irreducible k-points) and 7 s (104 irreducible k-points) on 4 vCPUs (AMD EPYC).", "Together these used 10 vCPU-minutes."]}}